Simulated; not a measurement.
{"formula": "La2Cu15Ag2", "space_group": "R-3m", "property": "plasma frequency and Fermi velocity", "method": {"name": "r²SCAN", "program": "The DFT code and BoltzTraP2 26.3.1", "known_error": "In our tests on 28 metals, its plasma frequencies missed the measured ones by 13% in the median and were mostly too high, most of all in the magnets Fe and FeSn, at 1.7 and 2.6 times the measured."}, "notes": ["BoltzTraP2 interpolated the bands from 1794 irreducible k-points. The sums over the Fermi surface are at 300 K, without spin–orbit coupling. The plasma frequency is Drude's, unscreened. All electrons are taken to have one mean free path λ, which isn't calculated. Correlations that make electrons heavier are left out."], "values": {"plasma_frequency_eV": 3.6, "rms_fermi_velocity_1e5_m_per_s": 3.67, "resistivity_times_mean_free_path_1e-16_ohm_m2": 15.6, "lowest_plasma_frequency_eV": 3.18, "highest_plasma_frequency_eV": 4.32, "resistivity_times_mean_free_path_along_best_axis_1e-16_ohm_m2": 11.4, "resistivity_times_mean_free_path_along_worst_axis_1e-16_ohm_m2": 19.1}, "structure": {"cell": {"a": 8.707, "c": 12.688}, "sites": [["La", "6c", 0, 0, 0.3477], ["Cu", "9d", 0.5, 0, 0.5], ["Cu", "18f", 0.2954, 0, 0], ["Cu", "18h", 0.1665, 0.8335, 0.4896], ["Ag", "6c", 0, 0, 0.1029]], "relaxed_in": "r²SCAN", "starting_structure": "a calculated one from the Alexandria database"}, "ground_state": {"method": "r²SCAN", "program": "dft", "energy_above_hull_meV_per_atom": 45, "magnetic_order": "none"}, "notes_on_the_results": {"notes": ["The plasma frequency is 3.18 eV in the ab plane and 4.32 along c, with a root mean square of 3.60. On their own k-mesh, these sums have 0.54 states per eV and atom at the Fermi level.", "The resistivity times λ is 19.1 × 10⁻¹⁶ Ω m² in the ab plane and 11.4 along c, with a harmonic mean of 15.6."]}, "run_times": {"this_property": ["r²SCAN single point with band energies, 13 runs (19 atoms, 175 k-points): from 22 s (bands at 44 k-points) to 93 s (bands at 320 k-points) on 16 vCPUs (Intel Xeon), summing to 13 min.", "BoltzTraP2, band interpolation and Boltzmann transport, 5 runs (19 atoms, 8 bands): from 4 s (44 irreducible k-points) to 27 s (1,794 irreducible k-points) on 4 vCPUs (Intel Xeon), summing to 45 s.", "Together these used 3.4 vCPU-hours."]}}